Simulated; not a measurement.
{"formula": "Cs2PbCd2S4", "space_group": "C2/m", "property": "band gap", "method": {"name": "HSE06, without phonons or spin–orbit coupling, but for the values that name the coupling", "program": "dft", "known_error": "In our tests on 56 compounds of Tl, Pb or Bi, HSE06 without spin–orbit coupling missed the measured gap by 0.5 eV on average, and was usually too wide."}, "notes": ["HSE06's band edges were sought on its k-mesh, at points where the ground state's bands lie at or near their edges, and where its own levels pointed to a narrower gap. So a place that symmetry doesn't fix is usually taken from those bands, and is only rough.", "The change that spin–orbit coupling makes to the gap is from HSE06 made self-consistent with it.", "In our tests on 16 gaps under 4 eV, HSE06 with the coupling was 0.2 eV narrower than measured on average, and it can be 1 eV narrower in an ionic crystal.", "Coordinates of k are in the reciprocal axes of the conventional cell."], "structure": {"cell": {"a": 16.189, "b": 4.277, "c": 8.107, "beta": 108.68}, "sites": [["Cs", "4i", 0.1276, 0, 0.5387], ["Pb", "2a", 0, 0, 0], ["Cd", "4i", 0.3315, 0, 0.0221], ["S", "4i", 0.2053, 0, 0.1678], ["S", "4i", 0.479, 0, 0.2389]], "relaxed_in": "r²SCAN+rVV10", "starting_structure": "a calculated one from the Alexandria database"}, "values": {"band_gap_eV": 2.59, "gap_type": "indirect", "valence_top_at": "near k = (0.98, 0.22, −0.5)", "conduction_bottom_at": "near k = (0.18, 0, 0.11)", "least_direct_gap_eV": 2.93, "least_direct_gap_at": "near k = (0.01, 0.13, −0.46)", "band_gap_with_spin_orbit_eV": 2.38, "least_direct_gap_with_spin_orbit_eV": 2.64}, "ground_state": {"method": "r²SCAN+rVV10", "program": "dft", "energy_above_hull_meV_per_atom": 8, "band_gap_eV": 2.1, "band_gap_with_spin_orbit_eV": 1.93, "magnetic_order": "none"}, "run_times": {"this_property": ["HSE06 single point with band energies, 2 runs (9 atoms): 7 s (16 k-points, bands at 4 k-points) and 10 s (36 k-points, bands at 7 k-points) on 16 vCPUs (AMD EPYC).", "HSE06+SOC single point with band energies (9 atoms, 16 k-points, bands at 4 k-points): 86 s on 16 vCPUs (Intel Xeon).", "Together these used 27 vCPU-minutes."]}}